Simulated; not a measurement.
{"formula": "InTe", "space_group": "Fm-3m", "property": "a first look at the phonon spectrum and its stability", "method": {"name": "harmonic phonons in a learned potential, starting from the crystal as relaxed in r²SCAN+rVV10", "program": "the learned potential PET-OMAD", "settings": {"potential": "PET-OMAD"}, "run_in": "PET-OMAD", "by_quantity": ["standard entropy: PET-OMAD, harmonic, on a structure that the potential relaxed and DFT didn't, at 298 K", "heat capacity: PET-OMAD, harmonic, at constant volume, on a structure that the potential relaxed and DFT didn't, at 298 K", "highest phonon at Γ without LO–TO splitting: PET-OMAD, harmonic, on a structure that the potential relaxed and DFT didn't"], "in_general": "The potential, and not DFT, relaxes the crystal. Force constants come from moving each atom in a supercell. A potential has no electric fields or spins, so the LO–TO splitting is missing. In PET-MAD, 14 of 217 non-magnetic crystals known at room temperature have imaginary modes, and nine in ten of the stable ones' entropies lie within 8% of measured ones (CRC Handbook; Robie and Hemingway, 1995). The potential gives the forces, and no DFT is run. Our own scripts relax the crystal, and find the force constants and frequencies at the calculated wavevectors. phonopy interpolates, and the scripts sum over its modes."}, "notes": ["Dispersion: every mode's frequency in cm⁻¹ along three lines from Γ, in the reciprocal axes of the conventional cell, up to the wave that doubles the primitive cell. A point with * is interpolated."], "structure": {"cell": {"a": 6.19}, "sites": [["In", "4a", 0, 0, 0], ["Te", "4b", 0.5, 0.5, 0.5]], "relaxed_in": "r²SCAN+rVV10", "starting_structure": "a measured one from the Crystallography Open Database"}, "values": {"has_no_imaginary_phonon_by_a_learned_potential": true, "lowest_optical_phonon_at_Γ_(negative_if_imaginary)_by_a_learned_potential_in_cm⁻¹": 88, "highest_phonon_at_Γ_without_the_LO_shift_by_a_learned_potential_in_cm⁻¹": 88, "lowest_phonon_among_the_waves_that_double_the_cell_(negative_if_imaginary)_by_a_learned_potential_in_cm⁻¹": 31, "most_imaginary_phonon_(negative_or_0_if_there_is_none)_by_a_learned_potential_in_cm⁻¹": 0, "top_of_the_phonon_spectrum_by_a_learned_potential_in_cm⁻¹": 120, "mean_phonon_frequency_by_a_learned_potential_in_cm⁻¹": 80, "ratio_of_the_lowest_phonon_gap's_upper_edge_to_its_lower_(1_if_there_is_no_gap)_by_a_learned_potential": 1, "zero-point_energy_by_a_learned_potential_in_meV_per_atom": 14.9, "vibrational_entropy_at_298_K_by_a_learned_potential_in_J/(K·mol_of_atoms)": 50.5, "harmonic_heat_capacity_at_298_K_by_a_learned_potential_in_J/(K·mol_of_atoms)": 24.6}, "notes_on_the_results": {"notes": ["Harmonic phonons in the learned potential PET-OMAD, which learned PBEsol, from moving each atom in a supercell at least 21 Å across. The potential itself relaxed the crystal, to 29.02 Å³ per atom, and every value here is for that structure, which DFT didn't relax.", "Stability: no mode is imaginary at the wavevectors that were calculated, and the interpolation finds none between them, though it can miss a weak instability to a uniform strain.", "At Γ the optical modes are at 88 (×3) cm⁻¹. The whole spectrum's top is 120 cm⁻¹.", "On the zone's boundary, where a wave doubles the cell, the lowest mode at each point is 31 cm⁻¹ at X and 78 cm⁻¹ at L. The softest has 61% of its kinetic energy on In and 39% on Te, and moves the atoms mostly across the wavevector. In moves furthest.", "The spectrum has no gap wider than 6 cm⁻¹.", "The mean frequency is 80 cm⁻¹. By element it is 80 for In and 80 for Te. At 298 K the root-mean-square displacement along one axis is 0.134 Å for In and 0.124 Å for Te.", "The zero-point energy is 14.9 meV per atom, and the vibrational free energy, with it, is −78 meV per atom at 298 K, −266 at 600 K and −575 at 1000 K. At 298 K the entropy is 50.5 and the heat capacity at constant volume 24.6 J/(K·mol of atoms), which is 99% of 3R. These leave out anharmonicity, thermal expansion and any part of the electrons or spins.", "Along (ζ, 0, 0), ζ = 0: 0 (×3), 88 (×3); ζ = 1/4*: 17 (×2), 45, 91 (×2), 93; ζ = 1/2: 29 (×2), 89, 96, 98 (×2); ζ = 3/4*: 32 (×2), 65, 104 (×2), 112; ζ = 1: 31 (×2), 44, 107 (×2), 118.", "Along (ζ, ζ, 0), ζ = 0: as above; ζ = 1/4: 25, 42, 51, 94, 95, 95; ζ = 1/2: 40, 82, 82, 91, 105, 106; ζ = 3/4: 45, 55, 64, 104, 104, 114; ζ = 1: 31 (×2), 44, 107 (×2), 118.", "Along (ζ, ζ, ζ), ζ = 0: as above; ζ = 1/8*: 21 (×2), 33, 89, 92 (×2); ζ = 1/4*: 46 (×2), 58, 96 (×2), 98; ζ = 3/8*: 69 (×2), 73, 96 (×2), 114; ζ = 1/2: 78, 83 (×2), 89 (×2), 120."]}, "run_times": {"this_calculation": ["The learned potential PET-OMAD, relaxation, and finite-displacement phonons in a supercell (256 atoms, 12 displacements): 20 s on 4 vCPUs (AMD EPYC).", "phonopy, phonon spectrum and thermal properties from given force constants (2 atoms): 2 s on 4 vCPUs (AMD EPYC).", "phonopy, phonon dispersion from given force constants (2 atoms): 2 s on 4 vCPUs (AMD EPYC).", "Together these used 96 vCPU-seconds."]}}